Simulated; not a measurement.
{"formula": "Bi2TiO5", "space_group": "Pnma", "property": "refractive index and optical absorption", "method": {"name": "r²SCAN with spin–orbit coupling, by independent particles, with the shift that would give HSE06's gap without the coupling, and without excitons, local fields or phonons", "program": "dft", "known_error": "In our tests it missed 15 measured gaps of compounds of Tl, Pb or Bi by 0.4 eV on average, mostly too low, and eight refractive indices were 4% too high."}, "notes": ["Each transition is smeared by 0.1 eV, which limits how well an onset is placed.", "The onsets share the error of HSE06's gap. In our tests on 25 oxides of early transition metals to which it gave 2 to 4 eV, HSE06 missed the measured gap, mostly an edge of absorption, by 0.4 eV on average, and was usually too wide.", "The remaining notes are on the crystal's structure and ground state.", "With spin–orbit coupling a gap in r²SCAN is usually too narrow, so it needn't be nearer the real one than the gap without."], "caution": "The crystal's structure or ground state is in some doubt; see the notes after the results.", "structure": {"cell": {"a": 11.313, "b": 3.913, "c": 11.049}, "sites": [["Bi", "4c", 0.0807, 0.25, 0.2168], ["Bi", "4c", 0.1386, 0.25, 0.552], ["Ti", "4c", 0.2101, 0.25, 0.8639], ["O", "4c", 0.0107, 0.25, 0.3976], ["O", "4c", 0.0609, 0.25, 0.8159], ["O", "4c", 0.2546, 0.25, 0.0293], ["O", "4c", 0.2525, 0.25, 0.3725], ["O", "4c", 0.3134, 0.25, 0.7308]], "relaxed_in": "r²SCAN", "starting_structure": "a calculated one from the Alexandria database"}, "values": {"refractive_index_at_long_wavelengths": 2.32, "electronic_permittivity": 5.37, "refractive_index_at_589_nm": 2.42, "refractive_index_at_589_nm_by_polarisation": {"along a": 2.45, "along b": 2.46, "along c": 2.36}, "birefringence_at_long_wavelengths": 0.077, "birefringence_at_589_nm": 0.1, "abbe_number": 17, "onset_of_direct_absorption_at_1_per_μm_eV": 3.72, "onset_above_band_gap_eV": 0.27, "onset_of_direct_absorption_at_10_per_μm_eV": 3.95, "direct_absorption_at_589_nm_per_μm": 0, "efficiency_of_an_ideal_solar_cell_0.5_μm_thick_by_direct_absorption_percent": 0.4}, "ground_state": {"method": "r²SCAN", "program": "dft", "energy_above_hull_meV_per_atom": 37, "magnetic_order": "none"}, "notes_on_the_results": {"notes": ["Every transition is moved up by 0.82 eV, which without the coupling would make the least direct gap 4.00 eV, as in HSE06. The coupling narrows r²SCAN's least direct gap by 0.28 eV, to 2.90 eV, which the shift makes 3.72 eV. It narrows r²SCAN's band gap by 0.29 eV, and the same change turns the 3.74 eV in HSE06 into 3.45 eV.", "Some polarisation reaches 1 per μm at 3.72 eV, and at 3.84 eV all of them do, a spread of 0.12 eV. By axis, it is first reached at 3.72 eV along a, 3.72 eV along b and 3.84 eV along c.", "Up to 11 eV, the mean ε₂, smoothed, has peaks of 7.1 at 5.8 eV, 7.4 at 7.3 eV and 6.8 at 8.7 eV.", "Without the coupling, by the same functional and shift, absorption would reach 1 per μm at 4.04 eV, which is 0.30 eV above its band gap of 3.74 eV; the spread between polarisations would be 0.21 eV; the index at 589 nm would be 2.36; the Abbe number would be 19.9; a film's efficiency would be 0.0%.", "The remaining notes are on the crystal's structure and ground state.", "Another structure of this formula, one from the Materials Project in space group Cmc2_1, lies 23 meV per atom below the crystal.", "The ground state's band edges weren't searched for again with spin–orbit coupling, so its gap with that may be too wide.", "Without spin–orbit coupling, a wide gap in r²SCAN of an oxide of Bi is typically within about 10% of the measured edge of absorption."]}, "run_times": {"this_property": ["r²SCAN single point (32 atoms, 20 k-points): 24 s on 4 vCPUs (AMD EPYC).", "r²SCAN single point (32 atoms, 90 k-points): 20 s on 16 vCPUs (AMD EPYC).", "HSE06 single point with band energies (32 atoms, 24 k-points, bands at 5 k-points): 52 s on 32 vCPUs (AMD EPYC).", "r²SCAN+SOC single point with band energies (32 atoms, 20 k-points, with a search for the band edges over many further k-points): 41 s on 16 vCPUs (AMD EPYC).", "r²SCAN+SOC single point with independent-particle optics (32 atoms, 32 k-points, 864-point k-mesh for the optics, 244 empty bands): 1.8 h on 32 vCPUs (AMD EPYC).", "r²SCAN single point with independent-particle optics (32 atoms, 32 k-points, 864-point k-mesh for the optics, 122 empty bands): 6.5 min on 16 vCPUs (AMD EPYC).", "r²SCAN single point with independent-particle optics (32 atoms, 32 k-points, 122 empty bands): 22 min on 4 vCPUs (AMD EPYC).", "Together these used 61 vCPU-hours."]}}